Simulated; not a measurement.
{"formula": "Rb2NaTiF6", "space_group": "Immm", "property": "electronic permittivity and Born charges", "method": {"name": "HSE06 perturbation theory, with the ions held, on the structure from r²SCAN+U (U = 1.4 eV on Ti), in its magnetic order", "program": "dft", "known_error": "In our tests of HSE06 on 15 magnetic insulators, beside four in which it gave no value or didn't finish, the electronic permittivity was typically 6% from the measured one, and no crystal's mean error was much over 10%, except in two compounds of Eu, whose values were 20 and 51% too high."}, "notes": ["The indices and the reflectance, at normal incidence, hold well below the gap and above the vibrations, and the polarisability is by Clausius and Mossotti's relation. A single permittivity is a mean over directions, and the single index and the reflectance follow from the mean electronic permittivity. The principal indices are listed lowest first, and the birefringence is their spread.", "Tensors have x along a and y in the plane of a and b, and a Born tensor is that of the atom at its site's listed position, with a row for each direction of the field. An element's sites are numbered in the structure's order.", "The structure's stability wasn't tested in HSE06.", "The remaining notes are on the crystal's structure and ground state.", "In our tests on five chlorides and bromides, the gap in r²SCAN with a U was up to 1.5 eV too narrow. We have tested no fluoride, whose gap may be several eV too narrow.", "r²SCAN+U can choose the wrong magnetic order, or give one to a crystal that really has none.", "A U can give moments to a compound with one d electron that really has none, as it does the metal SrVO₃, and VO₂, whose ions really pair.", "With a U, an order of the d orbitals can distort a crystal far more than it really does."], "caution": "The crystal's structure or ground state is in some doubt; see the notes after the results.", "structure": {"cell": {"a": 5.943, "b": 6.047, "c": 8.558}, "sites": [["Rb", "4i", 0, 0, 0.2512], ["Na", "2b", 0, 0.5, 0.5], ["Ti", "2d", 0.5, 0, 0.5], ["F", "4j", 0.5, 0, 0.2653], ["F", "8n", 0.2294, 0.2649, 0]], "relaxed_in": "r²SCAN+U (U = 1.4 eV on Ti)", "starting_structure": "a calculated one from the Materials Project"}, "values": {"electronic_permittivity": 2.11, "refractive_index": 1.45, "principal_refractive_indices": [1.449, 1.451, 1.453], "birefringence": 0.004, "reflectance_below_the_gap": 0.034, "electronic_polarisability_Å3_per_formula_unit": 9.88, "electronic_permittivity_tensor": [[2.11, 0, 0], [0, 2.1, 0], [0, 0, 2.1]], "born_charges_e": [{"site": "Rb", "mean": 1.23, "tensor": [[1.25, 0, 0], [0, 1.22, 0], [0, 0, 1.22]]}, {"site": "Na", "mean": 1.18}, {"site": "Ti", "mean": 3.16, "tensor": [[3.17, 0, 0], [0, 3.29, 0], [0, 0, 3.02]]}, {"site": "F1", "mean": -1.13, "tensor": [[-0.89, 0, 0], [0, -0.94, 0], [0, 0, -1.56]]}, {"site": "F2", "mean": -1.13, "tensor": [[-1.27, 0.36, 0], [0.34, -1.26, 0], [0, 0, -0.88]]}]}, "ground_state": {"method": "r²SCAN+U", "program": "dft", "energy_above_hull_meV_per_atom": 0, "magnetic_order": "ferromagnetic", "kind_of_order_is_decided_in_this_method": false}, "notes_on_the_results": {"notes": ["The remaining notes are on the crystal's structure and ground state.", "The crystal's relaxation began in space group Fm-3m with 10 atoms in the primitive cell, and didn't keep that symmetry.", "The magnetic order is undecided, since the lowest states are too close to rank with confidence.", "The gap depends on the order: in r²SCAN+U and on the same k-points, another state, with opposed spins and no net moment, has a gap that is 0.05 eV wider."]}, "run_times": {"this_property": ["HSE06 single point (10 atoms, 3×3×3 k-mesh, spin-polarised): 34 s on 16 vCPUs (AMD EPYC).", "HSE06 DFPT permittivity and Born charges with their ground state (10 atoms, 3×3×3 k-mesh, further k-points of its own for the field's response, spin-polarised): 2.2 min on 16 vCPUs (AMD EPYC).", "Together these used 44 vCPU-minutes."]}}